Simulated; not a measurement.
{"formula": "Sc2Co2AgZn5", "space_group": "P4/mbm", "property": "relaxed structure and formation energy", "method": {"name": "r²SCAN", "program": "dft", "known_error": "On magnetic metals in our tests, it missed measured formation enthalpies by 0.08 eV per atom and volumes by 2% on average. Its competing phases and elements may have used any of our builds. Put on one zero, their energies agreed within 0.13 meV per atom in nine of ten, but about one magnetic run in fifty ended in another state."}, "notes": ["A learned potential took the relaxation's first steps, and DFT finished it. No distortion of lower symmetry was looked for, except any that an order of spins or orbitals brings, so the crystal may be unstable against one.", "The hull is built from a list of measured and predicted phases of these elements, in the same method. Most of those were relaxed by a learned potential and then loosely by DFT, which in a few left the potential's cell as it was.", "In our tests the cohesive energies of 22 transition metals missed by 0.4 eV per atom on average, and a compound carries its elements' errors in proportion.", "The states at the Fermi level are averaged over about 0.1 eV.", "A label such as Zn1 counts that element's sites, in the structure's order.", "Our list of phases has no other structure of this formula, so none was compared.", "r²SCAN puts the magnetic metals Cr, Fe and Co too low in energy beside many of their compounds, so one that has been made can seem unstable, most of all where that element is among its competing phases. In our tests, the formation energies of CoSb, Co₂P, Zr₂Co, HfCo₂, FeGe, FeSi and Cr₃Si lay about 0.1 to 0.2 eV per atom above measured ones, but those of Pt's alloys with Cr or Fe (CrPt₃, FePt, FePt₃ and Fe₃Pt) lay about as far below.", "r²SCAN can give a metal moments that are too large, or that the real one lacks, and can choose the wrong order."], "structure": {"cell": {"a": 8.633, "c": 4.078}, "sites": [["Sc", "4g", 0.1735, 0.6735, 0], ["Co", "4g", 0.3824, 0.8824, 0], ["Ag", "2a", 0, 0, 0], ["Zn", "2c", 0, 0.5, 0.5], ["Zn", "8j", 0.0694, 0.2102, 0.5]], "relaxed_in": "r²SCAN", "before_relaxation": {"source": "a calculated one from the Alexandria database", "space_group": "P4/mbm", "cell": {"a": 8.747, "c": 4.058}, "sites": [["Sc", "4g", 0.1727, 0.6727, 0], ["Co", "4g", 0.3815, 0.8815, 0], ["Ag", "2a", 0, 0, 0], ["Zn", "2c", 0, 0.5, 0.5], ["Zn", "8j", 0.0703, 0.2098, 0.5]]}}, "values": {"formation_energy_eV_per_atom": -0.179, "energy_above_hull_meV_per_atom": 94, "cohesive_energy_eV_per_atom": 2.95, "band_gap_eV": 0.0, "states_at_fermi_level_per_eV_per_atom": 0.49, "unenhanced_sommerfeld_coefficient_mJ_per_K2_per_mol_of_atoms": 1.15, "density_g_per_cm3": 7.02, "volume_Å3_per_atom": 15.2, "magnetic_order": "antiferromagnetic", "kind_of_order_is_decided_in_this_method": true, "net_moment_μB_per_formula_unit": 0.0, "dimensions_of_bonding": 3, "is_polar": false, "nearest_neighbours_Å": {"Co–Zn": 2.49, "Sc–Co": 2.55, "Ag–Zn": 2.79}, "neighbours": {"Sc": "3 Co (1 at 2.55 and 2 at 2.56 Å), 10 Zn (2 at 2.94, 4 at 3.03 and 4 at 3.09 Å) and 2 Ag at 3.19 Å", "Co": "6 Zn (2 at 2.49 and 4 at 2.56 Å), 3 Sc (1 at 2.55 and 2 at 2.56 Å) and 1 Co at 2.87 Å", "Ag": "8 Zn at 2.79 Å and 4 Sc at 3.19 Å", "Zn1": "4 Co at 2.49 Å, 4 Zn at 2.57 Å and 4 Sc at 2.94 Å", "Zn2": "2 Co at 2.56 Å, 4 Zn (1 at 2.57, 1 at 2.69 and 2 at 2.70 Å), 2 Ag at 2.79 Å and 4 Sc (2 at 3.03 and 2 at 3.09 Å)"}, "shortest_distances_of_other_pairs_Å": {"Co–Ag": 3.45}, "lowest_mixture_of_other_formulas": [{"formula": "ScZn3", "space_group": "Pnma", "share_of_atoms": 0.562, "formation_energy_eV_per_atom": -0.359, "structure_is_by_analogy": true}, {"formula": "Sc2Ag4Zn3", "space_group": "Fmmm", "share_of_atoms": 0.225, "formation_energy_eV_per_atom": -0.276, "structure_is_by_analogy": true}, {"formula": "Co", "share_of_atoms": 0.175}, {"formula": "Sc3Co8Zn", "space_group": "R3m", "share_of_atoms": 0.037, "formation_energy_eV_per_atom": -0.224, "structure_is_from": "OQMD"}], "energy_above_that_mixture_meV_per_atom": 94}, "notes_on_the_results": {"notes": ["The formation energy is relative to hcp Sc (ferromagnetic in r²SCAN, unlike the real metal; the moments lower that metal by about 40 meV per Sc atom), ferromagnetic fcc Co (lower in r²SCAN than its usual form), fcc Ag and hcp Zn."]}, "run_times": {"relaxation_and_ground_state": ["The learned potential PET-OMat, first guess at the structure, which DFT may not use (20 atoms): 8 s on 4 vCPUs (AMD EPYC).", "r²SCAN single point, 4 runs (20 atoms): from 19 s (108 k-points, light settings) to 38 s (108 k-points, spin-polarised, light settings) on 4 vCPUs (Intel Xeon), summing to 2.0 min.", "r²SCAN single point, 12 runs (spin-polarised): from 10 s (20 atoms, 108 k-points, light settings) to 59 s (40 atoms, 150 k-points) on 16 vCPUs, summing to 5.7 min.", "r²SCAN relaxation, 3 runs (spin-polarised): from 46 s (40 atoms, 72 k-points, 5 steps) to 47 s (40 atoms, 150 k-points, 4 steps) on 16 vCPUs, summing to 2.3 min.", "r²SCAN single point with band energies (40 atoms, 150 k-points, bands at 61 k-points, spin-polarised): 70 s on 16 vCPUs (AMD EPYC).", "Together these used 2.6 vCPU-hours."]}}